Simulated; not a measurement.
{"series": "CH3NCH* → CH3NC* + H*, on the clean faces of conductors", "what_changes": "the face", "about": "These values are gathered from the members' own records, and the series may have further members that aren't given here. A pair of members is compared in the methods that have both. The methods disagree on it if two put it in opposite orders, each by more than any stated margin, and it's otherwise too close to tell if one is within that margin. Signs are counted likewise. A percentage is null where the mean size is within the margin. Agreement between methods doesn't show that they're right.", "quantities": [{"quantity": "the reaction's energy, in eV", "methods_and_checks": ["Plane-wave PAW DFT. rev-vdW-DF2 made the structures and vibrations, from starts that learned potentials proposed, and r²SCAN+rVV10, optB88-vdW and RPBE are single points on those structures. optB88-vdW is close kin to rev-vdW-DF2, so their agreement shows little, and RPBE has no dispersion, so it binds large fragments too weakly. A star marks what is adsorbed. Each fragment is alone in its cell on a clean face, where a film that grows is crowded and rough. Energies are electronic, with no zero-point energy unless they say so. Against 9 binding energies of H, O and small molecules on Ru, Rh and Ir, derived from measurements, the mean absolute error was 0.33 eV (29% of the mean size) in rev-vdW-DF2, 0.49 (43%) in r²SCAN+rVV10, 0.33 (29%) in optB88-vdW and 0.29 (25%) in RPBE. In rev-vdW-DF2, all of them were too strong. RPBE's error is mostly that of NH₃ and two alkanes, which it binds too weakly or not at all. In rev-vdW-DF2, 7 differences between them of over 0.2 eV (0.61 on average) were 25% off, and 100% had the right sign. So rev-vdW-DF2 missed our pass mark (0.2 eV and 25%, with differences under 50% off and 85% right in sign). Trends between faces are barely tested. No measured case had a halogen, a precursor or a large ligand, or was on Mo or a compound."], "members": [{"member": "C49-TiSi₂(021)", "rev-vdW-DF2": 0.24, "r²SCAN+rVV10": 0.28, "optB88-vdW": 0.31, "RPBE": 0.53}, {"member": "C54-TiSi₂(131)", "rev-vdW-DF2": 0.45, "r²SCAN+rVV10": 0.56, "optB88-vdW": 0.44, "RPBE": 0.41}, {"member": "CoSi(100)", "rev-vdW-DF2": 0.31, "r²SCAN+rVV10": 0.3, "optB88-vdW": 0.32, "RPBE": 0.1}, {"member": "CsCl-type RuSi(110)", "rev-vdW-DF2": 0.19, "r²SCAN+rVV10": 0.11, "optB88-vdW": 0.19, "RPBE": -0.08}, {"member": "Cu(111)", "rev-vdW-DF2": 0.08, "r²SCAN+rVV10": 0.04, "optB88-vdW": 0.12, "RPBE": -0.06}, {"member": "IrAl(110)", "rev-vdW-DF2": -0.2, "r²SCAN+rVV10": -0.29, "optB88-vdW": -0.21, "RPBE": -0.48}, {"member": "MnP-type RhSi(011)", "rev-vdW-DF2": 0.63, "r²SCAN+rVV10": 0.73, "optB88-vdW": 0.57, "RPBE": 0.66}, {"member": "Mo(111)", "rev-vdW-DF2": -0.39, "r²SCAN+rVV10": -0.42, "optB88-vdW": -0.38, "RPBE": -0.42}, {"member": "Mo(321)", "rev-vdW-DF2": -0.43, "r²SCAN+rVV10": -0.47, "optB88-vdW": -0.44, "RPBE": -0.43}, {"member": "Mo₅Si₃(110)", "rev-vdW-DF2": 0.4, "r²SCAN+rVV10": 0.39, "optB88-vdW": 0.38, "RPBE": 0.21}, {"member": "Ni(111)", "rev-vdW-DF2": -0.2, "r²SCAN+rVV10": -0.06, "optB88-vdW": -0.19, "RPBE": -0.41}, {"member": "Rh(111)", "rev-vdW-DF2": 0.02, "r²SCAN+rVV10": 0.04, "optB88-vdW": 0.03, "RPBE": -0.21}, {"member": "RhAl(110)", "rev-vdW-DF2": 0.04, "r²SCAN+rVV10": 0.0, "optB88-vdW": 0.05, "RPBE": -0.34}, {"member": "Ru(0001)", "rev-vdW-DF2": 0.06, "r²SCAN+rVV10": -0.02, "optB88-vdW": 0.1, "RPBE": 0.01}, {"member": "RuAl(100)", "rev-vdW-DF2": 0.71, "r²SCAN+rVV10": 0.96, "optB88-vdW": 0.7, "RPBE": 0.87}, {"member": "RuAl(110)", "rev-vdW-DF2": -0.06, "r²SCAN+rVV10": -0.14, "optB88-vdW": 0.0, "RPBE": -0.23}, {"member": "ScSi(010)", "rev-vdW-DF2": -0.01, "r²SCAN+rVV10": -0.01, "optB88-vdW": -0.07, "RPBE": -0.05}, {"member": "β-Mo₂N(001)", "rev-vdW-DF2": 0.0, "r²SCAN+rVV10": 0.07, "optB88-vdW": 0.11, "RPBE": 0.01}, {"member": "γ-TiAl(110)", "rev-vdW-DF2": -0.4, "r²SCAN+rVV10": -0.46, "optB88-vdW": -0.41, "RPBE": -0.39}, {"member": "δ-Ni₂Si(100)", "rev-vdW-DF2": 0.29, "r²SCAN+rVV10": 0.24, "optB88-vdW": 0.36, "RPBE": 0.28}], "agreement": {"margin": 0.05, "all methods but RPBE": {"on_each_member's_sign": {"agree": 13, "disagree": 0, "too_close_to_tell": 7}, "on_each_pair's_order": {"agree": 158, "disagree": 4, "too_close_to_tell": 28}}, "all methods": {"on_each_member's_sign": {"agree": 12, "disagree": 2, "too_close_to_tell": 6}, "on_each_pair's_order": {"agree": 146, "disagree": 18, "too_close_to_tell": 26}}, "r²SCAN+rVV10 against rev-vdW-DF2": {"on_each_member's_sign": {"agree": 14, "disagree": 0, "too_close_to_tell": 6}, "on_each_pair's_order": {"agree": 161, "disagree": 2, "too_close_to_tell": 27}, "mean_difference": 0.006, "mean_absolute_difference_as_percent_of_the_mean_size": 26.2, "mean_absolute_difference_in_changes_between_members_as_percent_of_their_mean_size": 25.8}, "optB88-vdW against rev-vdW-DF2": {"on_each_member's_sign": {"agree": 15, "disagree": 0, "too_close_to_tell": 5}, "on_each_pair's_order": {"agree": 165, "disagree": 0, "too_close_to_tell": 25}, "mean_difference": 0.0125, "mean_absolute_difference_as_percent_of_the_mean_size": 12.3, "mean_absolute_difference_in_changes_between_members_as_percent_of_their_mean_size": 12.6}, "RPBE against rev-vdW-DF2": {"on_each_member's_sign": {"agree": 13, "disagree": 2, "too_close_to_tell": 5}, "on_each_pair's_order": {"agree": 151, "disagree": 10, "too_close_to_tell": 29}, "mean_difference": -0.0875, "mean_absolute_difference_as_percent_of_the_mean_size": 53.8, "mean_absolute_difference_in_changes_between_members_as_percent_of_their_mean_size": 48.3}}}, {"quantity": "the barrier, as the rise from the reactants to the highest of them, the top and the products, in eV", "methods_and_checks": ["Plane-wave PAW DFT. rev-vdW-DF2 made the structures and vibrations, from starts that learned potentials proposed, and r²SCAN+rVV10, optB88-vdW and RPBE are single points on those structures. optB88-vdW is close kin to rev-vdW-DF2, so their agreement shows little, and RPBE has no dispersion, so it binds large fragments too weakly. A star marks what is adsorbed. Each fragment is alone in its cell on a clean face, where a film that grows is crowded and rough. Energies are electronic, with no zero-point energy unless they say so. Against 15 barriers of small molecules on Ru, Rh, Ir and NiAl, derived from measurements (three are those of functionals that match molecular beams, one of them RPBE), the mean absolute error was 0.41 eV (46% of the mean size) in rev-vdW-DF2, 0.50 (55%) in r²SCAN+rVV10, 0.35 (39%) in optB88-vdW and 0.16 (18%) in RPBE. On average rev-vdW-DF2 put the 7 from the gas 0.56 eV (77%) too low, the 5 splittings on the surface 0.29 eV (31%) too low and the 3 recombinations 0.28 eV (22%) too high. In rev-vdW-DF2, 29 differences between them of over 0.2 eV (0.87 on average) were 58% off, and 86% had the right sign. So rev-vdW-DF2 missed our pass mark (0.2 eV and 25%, with differences under 50% off and 85% right in sign). RPBE met it. Trends between faces are barely tested. No measured case had a halogen, a precursor or a large ligand, or was on Mo or a silicide."], "members": [{"member": "C49-TiSi₂(021)", "rev-vdW-DF2": 0.67, "r²SCAN+rVV10": 0.76, "optB88-vdW": 0.77, "RPBE": 0.96}, {"member": "C54-TiSi₂(131)", "rev-vdW-DF2": 0.75, "r²SCAN+rVV10": 0.85, "optB88-vdW": 0.8, "RPBE": 0.71}, {"member": "CoSi(100)", "rev-vdW-DF2": 0.97, "r²SCAN+rVV10": 0.99, "optB88-vdW": 1.03, "RPBE": 0.9}, {"member": "CsCl-type RuSi(110)", "rev-vdW-DF2": 0.98, "r²SCAN+rVV10": 0.9, "optB88-vdW": 1.05, "RPBE": 1.16}, {"member": "Cu(111)", "rev-vdW-DF2": 0.95, "r²SCAN+rVV10": 0.98, "optB88-vdW": 0.99, "RPBE": 0.77}, {"member": "IrAl(110)", "rev-vdW-DF2": 1.11, "r²SCAN+rVV10": 1.08, "optB88-vdW": 1.15, "RPBE": 1.17}, {"member": "MnP-type RhSi(011)", "rev-vdW-DF2": 1.19, "r²SCAN+rVV10": 1.32, "optB88-vdW": 1.21, "RPBE": 1.29}, {"member": "Mo(111)", "rev-vdW-DF2": 0.32, "r²SCAN+rVV10": 0.34, "optB88-vdW": 0.37, "RPBE": 0.34}, {"member": "Mo(321)", "rev-vdW-DF2": 0.51, "r²SCAN+rVV10": 0.58, "optB88-vdW": 0.56, "RPBE": 0.58}, {"member": "Mo₅Si₃(110)", "rev-vdW-DF2": 1.25, "r²SCAN+rVV10": 1.34, "optB88-vdW": 1.2, "RPBE": 0.87}, {"member": "Ni(111)", "rev-vdW-DF2": 0.76, "r²SCAN+rVV10": 0.74, "optB88-vdW": 0.78, "RPBE": 0.69}, {"member": "Rh(111)", "rev-vdW-DF2": 0.77, "r²SCAN+rVV10": 0.75, "optB88-vdW": 0.82, "RPBE": 0.7}, {"member": "RhAl(110)", "rev-vdW-DF2": 1.09, "r²SCAN+rVV10": 1.15, "optB88-vdW": 1.13, "RPBE": 0.87}, {"member": "Ru(0001)", "rev-vdW-DF2": 0.75, "r²SCAN+rVV10": 0.71, "optB88-vdW": 0.79, "RPBE": 0.69}, {"member": "RuAl(100)", "rev-vdW-DF2": 0.98, "r²SCAN+rVV10": 1.03, "optB88-vdW": 1.05, "RPBE": 1.23}, {"member": "RuAl(110)", "rev-vdW-DF2": 0.69, "r²SCAN+rVV10": 0.68, "optB88-vdW": 0.76, "RPBE": 0.5}, {"member": "ScSi(010)", "rev-vdW-DF2": 0.8, "r²SCAN+rVV10": 0.87, "optB88-vdW": 0.78, "RPBE": 0.82}, {"member": "β-Mo₂N(001)", "rev-vdW-DF2": 0.5, "r²SCAN+rVV10": 0.52, "optB88-vdW": 0.57, "RPBE": 0.49}, {"member": "γ-TiAl(110)", "rev-vdW-DF2": 0.25, "r²SCAN+rVV10": 0.25, "optB88-vdW": 0.26, "RPBE": 0.25}, {"member": "δ-Ni₂Si(100)", "rev-vdW-DF2": 1.0, "r²SCAN+rVV10": 0.94, "optB88-vdW": 1.13, "RPBE": 1.12}], "agreement": {"margin": 0.05, "all methods but RPBE": {"on_each_member's_sign": {"agree": 20, "disagree": 0}, "on_each_pair's_order": {"agree": 151, "disagree": 2, "too_close_to_tell": 37}}, "all methods": {"on_each_member's_sign": {"agree": 20, "disagree": 0}, "on_each_pair's_order": {"agree": 133, "disagree": 23, "too_close_to_tell": 34}}, "r²SCAN+rVV10 against rev-vdW-DF2": {"on_each_member's_sign": {"agree": 20, "disagree": 0}, "on_each_pair's_order": {"agree": 159, "disagree": 0, "too_close_to_tell": 31}, "mean_difference": 0.0245, "mean_absolute_difference_as_percent_of_the_mean_size": 6.2, "mean_absolute_difference_in_changes_between_members_as_percent_of_their_mean_size": 21.3}, "optB88-vdW against rev-vdW-DF2": {"on_each_member's_sign": {"agree": 20, "disagree": 0}, "on_each_pair's_order": {"agree": 154, "disagree": 0, "too_close_to_tell": 36}, "mean_difference": 0.0455, "mean_absolute_difference_as_percent_of_the_mean_size": 6.4, "mean_absolute_difference_in_changes_between_members_as_percent_of_their_mean_size": 13.4}, "RPBE against rev-vdW-DF2": {"on_each_member's_sign": {"agree": 20, "disagree": 0}, "on_each_pair's_order": {"agree": 139, "disagree": 19, "too_close_to_tell": 32}, "mean_difference": -0.009, "mean_absolute_difference_as_percent_of_the_mean_size": 14.7, "mean_absolute_difference_in_changes_between_members_as_percent_of_their_mean_size": 58.0}}}]}